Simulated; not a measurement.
{"material": "amorphous SiO₂/largely crystalline HfO₂ with an oxide layer of 75% In and 25% Mg", "family": "dipole layers between amorphous silica and largely crystalline hafnia", "design": {"dopant": "Mg", "codopant": "In", "share": 75}, "added_cations_1e14_per_cm2": {"In": 5.44, "Mg": 1.81}, "method": "Learned potentials made this structure. NEP89 quenched the two films, and PET-MAD relaxed them, and then, with every mass set to 25 u, melted the middle of the stack at 5000 K, held it at 3200 K for 4.5 ps, cooled it to 1400 K in 9 ps and then to 100 K, and relaxed it. r²SCAN at 500 eV (PAW, Γ point, dipole correction) then relaxed it for up to 12 steps, towards 0.12 eV/Å. Atoms tagged 0 stayed where the potentials put them, and those tagged 2 moved as one body. The undoped stacks' and crystalline oxides' values were calculated beforehand in the DFT code, with the same PAW files. A threshold shift is the vacuum step of a blank, which is the same stack with a layer of HfO₂, less this stack's.", "check_against_measurements": "This method missed its check: for six elements, differences between mean shifts were 0.32 V off, where 0.25 was allowed and predicting no change gives 0.44. That supports a large change's direction, and not its size. The other quantities are unchecked. No measured shift was compared for In.", "limits": "There is no silicon channel, gate metal or fixed charge, and the layer was put at the interface by hand. The potentials have no explicit long-range electrostatics. PET-MAD's energies favour large dipoles more than r²SCAN's do, so it probably exaggerates differences between layers. The slab's free faces can set its gap. The melt's height is fixed by an assumed volume for each oxide, which the added thickness mostly repeats.", "note": "This is one small glass. Its step scatters from glass to glass by 0.6 to 1.2 V, depending on the layer, so only the mean of many is a prediction. A state's shares are as the DFT code divides it among the atoms, and another division would give other shares.", "zero_of_the_shifts": "The blank only adds HfO₂ to HfO₂, which should shift nothing, yet its vacuum step lies 0.26 ± 0.05 V from that of the stack with no layer, for an unknown cause. So the zero of these shifts is unsure by about that much, and those from the blank were mostly more negative than the measured ones.", "threshold_shift_of_all_cells_V": {"mean": -0.276, "standard_error": 0.065, "cells": 128, "mean_from_the_stack_with_no_layer": -0.012}, "r2SCAN": {"vacuum_step_hafnia_less_silica_eV": -0.733, "slab_gap_eV": 2.749, "highest_filled_state_shares": {"O": 0.92, "Si": 0.0, "Hf": 0.06, "Mg": 0.0, "In": 0.01}, "lowest_empty_state_shares": {"O": 0.56, "Si": 0.02, "Hf": 0.02, "Mg": 0.02, "In": 0.37}, "threshold_shift_V": -0.618, "largest_force_left_eV_per_angstrom": 0.112, "dopants": {"In": {"effective_coordination_number": 4.12, "oxygen_bond_angstrom": 2.098, "share_of_its_oxygens_on_Si": 0.24, "share_of_its_oxygens_on_Hf": 0.53}, "Mg": {"effective_coordination_number": 3.71, "oxygen_bond_angstrom": 2.002, "share_of_its_oxygens_on_Si": 0.12, "share_of_its_oxygens_on_Hf": 0.62}}, "Si_O_Si_bridges": 46, "oxygens_on_one_Si": 4, "O_O_bonds": 0}, "structure_from_the_learned_potentials": {"cell_angstrom": [10.5, 10.5, 29.0], "elements": "O O O O Si O O Si O Si O Si O O O O O Si Si O O Si Si Si O Si O O O Si O O O Si Si O O O Si O Si O O Si O Si O O Si O O O O O Si O O O O O O Si O Si Si O O O Si O O Si O O Hf O O O O O Hf O Hf Hf O O O Hf Hf O Hf Hf O O Hf Hf O O O O O O O O O Hf O O Hf Hf O O O O O O O Hf O O O Hf Hf Hf O Hf Hf O O O Hf O O O Hf O O O Hf O Hf O Hf O Mg O In O O O Mg In In O O O In O O In O In O", "tags": "1110101011001110101010100111111101010000011100000000000110011100111100011122121222121121222221111111221212212122121121211121112222122112211121221111111111111111111", "positions_angstrom": [[1.617, 7.614, 12.347], [7.597, 8.023, 10.007], [8.958, 1.661, 12.608], [5.884, 2.443, 5.688], [0.842, 10.443, 10.86], [0.564, 1.267, 5.603], [5.048, 3.886, 10.69], [8.22, 1.629, 8.488], [8.974, 5.972, 9.511], [4.126, 5.186, 10.48], [4.979, 0.571, 7.453], [3.121, 4.092, 7.871], [6.684, 2.442, 11.911], [0.568, 9.245, 9.833], [2.078, 3.817, 14.773], [8.508, 2.124, 5.448], [1.276, 6.741, 9.849], [9.2, 8.319, 6.065], [1.582, 8.19, 9.179], [8.0, 7.351, 5.459], [5.539, 1.14, 9.921], [5.835, 0.018, 8.706], [7.579, 8.014, 11.688], [1.862, 1.843, 8.965], [3.276, 1.653, 5.819], [4.452, 7.805, 9.228], [8.461, 2.02, 10.013], [3.234, 4.981, 9.167], [0.336, 5.31, 11.669], [1.634, 6.366, 11.389], [8.679, 4.143, 11.532], [8.012, 9.563, 12.052], [7.012, 6.582, 7.736], [9.236, 5.606, 11.076], [3.934, 6.487, 6.358], [3.084, 8.524, 9.683], [9.583, 1.3, 7.685], [5.411, 6.386, 5.663], [4.66, 1.943, 6.638], [0.157, 7.94, 5.416], [6.974, 6.236, 6.135], [2.37, 0.064, 11.428], [2.925, 2.242, 10.14], [8.214, 2.584, 11.502], [1.915, 0.639, 7.874], [9.534, 1.0, 6.081], [1.792, 3.168, 8.003], [2.84, 7.321, 5.498], [8.152, 7.243, 8.696], [7.395, 0.229, 8.3], [2.162, 9.77, 5.613], [4.149, 7.168, 7.799], [7.429, 4.682, 5.817], [3.195, 5.057, 6.583], [1.643, 8.293, 5.996], [5.652, 6.215, 17.913], [4.912, 6.599, 10.226], [9.048, 9.944, 5.814], [7.467, 2.858, 7.73], [6.341, 7.6, 12.578], [2.97, 5.44, 11.622], [5.328, 2.298, 11.068], [4.41, 3.12, 7.727], [1.981, 0.748, 6.228], [2.74, 1.622, 11.679], [0.651, 1.339, 9.99], [5.495, 9.019, 9.078], [4.25, 1.818, 12.203], [7.337, 3.072, 6.122], [9.196, 7.953, 7.668], [1.437, 8.235, 7.592], [9.057, 0.009, 12.858], [3.725, 1.449, 16.153], [0.547, 8.65, 19.919], [2.256, 0.541, 23.156], [0.503, 6.94, 23.58], [0.524, 3.294, 19.906], [2.259, 9.788, 21.572], [2.563, 1.26, 18.714], [5.756, 9.795, 21.568], [9.255, 0.542, 23.154], [5.756, 7.268, 21.769], [9.282, 9.586, 19.406], [5.756, 0.545, 23.153], [7.566, 7.268, 15.702], [5.422, 1.038, 18.424], [5.756, 2.018, 21.763], [7.369, 2.084, 18.297], [7.507, 8.382, 22.052], [7.506, 4.5, 23.525], [5.756, 5.794, 23.157], [0.507, 3.128, 22.054], [4.007, 4.499, 23.529], [0.429, 5.806, 19.567], [7.454, 7.188, 17.991], [0.743, 2.206, 18.149], [5.741, 8.721, 17.893], [7.555, 5.878, 19.608], [2.567, 6.26, 17.749], [0.514, 1.8, 16.16], [0.506, 4.498, 23.525], [9.256, 7.263, 21.759], [2.867, 9.056, 17.673], [7.509, 6.942, 23.579], [7.483, 8.479, 19.884], [7.507, 3.132, 22.052], [2.256, 7.26, 21.766], [5.986, 3.488, 17.983], [4.005, 8.38, 22.056], [9.288, 4.716, 19.359], [7.506, 9.75, 23.527], [0.504, 9.747, 23.523], [7.541, 3.361, 19.968], [2.256, 2.011, 21.765], [7.746, 0.501, 19.497], [4.011, 8.908, 19.926], [4.004, 6.94, 23.584], [5.764, 4.82, 19.495], [9.257, 2.014, 21.765], [8.67, 8.895, 17.607], [4.023, 3.492, 19.781], [2.184, 4.963, 19.459], [4.005, 3.131, 22.054], [4.081, 7.43, 18.39], [3.759, 6.918, 15.056], [2.102, 9.919, 19.345], [2.256, 5.791, 23.158], [5.755, 4.546, 21.57], [4.005, 1.691, 23.58], [4.007, 9.749, 23.529], [4.071, 2.638, 17.785], [7.505, 1.692, 23.578], [9.254, 9.791, 21.569], [2.114, 3.712, 17.785], [5.938, 9.929, 19.479], [9.257, 4.54, 21.568], [0.506, 1.689, 23.583], [8.957, 5.84, 17.576], [2.82, 5.289, 15.964], [4.232, 4.125, 16.405], [9.256, 5.794, 23.152], [9.079, 10.234, 14.422], [0.507, 8.377, 22.051], [2.258, 4.54, 21.573], [5.811, 7.54, 14.446], [10.49, 10.215, 12.181], [2.042, 7.989, 14.296], [5.781, 9.379, 15.169], [9.262, 3.072, 17.911], [2.497, 9.934, 14.728], [9.202, 2.433, 15.795], [9.315, 6.059, 15.545], [0.563, 4.115, 13.49], [9.391, 4.112, 14.695], [3.987, 6.077, 19.877], [7.792, 1.257, 16.512], [2.11, 1.607, 14.849], [0.842, 6.359, 15.009], [1.664, 2.243, 12.743], [4.097, 9.934, 16.142], [8.765, 6.856, 11.986], [7.706, 9.726, 15.861], [0.193, 0.393, 18.852]]}, "structure_after_r2SCAN": {"cell_angstrom": [10.5, 10.5, 29.0], "elements": "O O O O Si O O Si O Si O Si O O O O O Si Si O O Si Si Si O Si O O O Si O O O Si Si O O O Si O Si O O Si O Si O O Si O O O O O Si O O O O O O Si O Si Si O O O Si O O Si O O Hf O O O O O Hf O Hf Hf O O O Hf Hf O Hf Hf O O Hf Hf O O O O O O O O O Hf O O Hf Hf O O O O O O O Hf O O O Hf Hf Hf O Hf Hf O O O Hf O O O Hf O O O Hf O Hf O Hf O Mg O In O O O Mg In In O O O In O O In O In O", "tags": "1110101011001110101010100111111101010000011100000000000110011100111100011122121222121121222221111111221212212122121121211121112222122112211121221111111111111111111", "positions_angstrom": [[1.702, 7.698, 12.197], [7.638, 8.084, 9.965], [9.039, 1.693, 12.577], [5.884, 2.443, 5.688], [0.909, 10.45, 10.827], [0.564, 1.267, 5.603], [5.081, 3.892, 10.692], [8.22, 1.629, 8.488], [8.969, 5.984, 9.492], [4.151, 5.184, 10.475], [4.979, 0.571, 7.453], [3.121, 4.092, 7.871], [6.742, 2.455, 11.901], [0.594, 9.253, 9.814], [2.419, 3.987, 14.518], [8.508, 2.124, 5.448], [1.305, 6.725, 9.762], [9.2, 8.319, 6.065], [1.607, 8.199, 9.165], [8.0, 7.351, 5.459], [5.568, 1.144, 9.92], [5.835, 0.018, 8.706], [7.654, 8.09, 11.631], [1.862, 1.843, 8.965], [3.276, 1.653, 5.819], [4.466, 7.802, 9.226], [8.494, 2.032, 10.001], [3.262, 4.975, 9.164], [0.362, 5.373, 11.605], [1.664, 6.403, 11.31], [8.692, 4.18, 11.484], [8.123, 9.628, 11.973], [7.012, 6.582, 7.736], [9.257, 5.638, 11.056], [3.934, 6.487, 6.358], [3.104, 8.529, 9.677], [9.583, 1.3, 7.685], [5.411, 6.386, 5.663], [4.66, 1.943, 6.638], [0.157, 7.94, 5.416], [6.974, 6.236, 6.135], [2.451, 0.082, 11.341], [2.972, 2.252, 10.08], [8.273, 2.612, 11.488], [1.915, 0.639, 7.874], [9.534, 1.0, 6.081], [1.792, 3.168, 8.003], [2.84, 7.321, 5.498], [8.152, 7.243, 8.696], [7.395, 0.229, 8.3], [2.162, 9.77, 5.613], [4.149, 7.168, 7.799], [7.429, 4.682, 5.817], [3.195, 5.057, 6.583], [1.643, 8.293, 5.996], [5.929, 6.49, 17.655], [4.935, 6.596, 10.214], [9.048, 9.944, 5.814], [7.467, 2.858, 7.73], [6.387, 7.691, 12.465], [2.973, 5.446, 11.593], [5.388, 2.308, 11.065], [4.41, 3.12, 7.727], [1.981, 0.748, 6.228], [2.798, 1.642, 11.61], [0.668, 1.353, 9.986], [5.504, 9.017, 9.064], [4.296, 1.822, 12.175], [7.337, 3.072, 6.122], [9.196, 7.953, 7.668], [1.437, 8.235, 7.592], [9.17, 0.047, 12.807], [4.002, 1.669, 15.889], [0.851, 8.934, 19.64], [2.561, 0.826, 22.872], [0.809, 7.224, 23.296], [0.828, 3.571, 19.61], [2.565, 10.072, 21.288], [2.838, 1.541, 18.426], [6.062, 10.08, 21.284], [9.56, 0.827, 22.87], [6.062, 7.553, 21.485], [9.584, 9.854, 19.124], [6.061, 0.83, 22.868], [7.732, 7.456, 15.516], [5.7, 1.32, 18.198], [6.061, 2.303, 21.478], [7.644, 2.356, 18.054], [7.813, 8.666, 21.768], [7.812, 4.784, 23.241], [6.061, 6.079, 22.873], [0.813, 3.412, 21.77], [4.313, 4.783, 23.245], [0.721, 6.076, 19.309], [7.742, 7.441, 17.745], [1.019, 2.476, 17.87], [6.051, 9.011, 17.593], [7.843, 6.142, 19.348], [2.845, 6.514, 17.505], [0.728, 2.079, 15.892], [0.812, 4.782, 23.241], [9.562, 7.548, 21.475], [3.124, 9.306, 17.417], [7.815, 7.226, 23.295], [7.774, 8.749, 19.609], [7.812, 3.416, 21.767], [2.562, 7.545, 21.482], [6.274, 3.762, 17.715], [4.31, 8.664, 21.772], [9.58, 4.988, 19.085], [7.812, 10.034, 23.243], [0.81, 10.032, 23.239], [7.837, 3.638, 19.694], [2.562, 2.295, 21.48], [8.042, 0.755, 19.207], [4.316, 9.183, 19.636], [4.31, 7.225, 23.3], [6.046, 5.095, 19.218], [9.563, 2.298, 21.48], [8.963, 9.134, 17.349], [4.301, 3.77, 19.484], [2.469, 5.228, 19.187], [4.311, 3.416, 21.77], [4.355, 7.687, 18.116], [3.945, 7.157, 14.876], [2.391, 10.201, 19.077], [2.561, 6.076, 22.873], [6.061, 4.831, 21.286], [4.311, 1.975, 23.296], [4.313, 10.034, 23.245], [4.367, 2.886, 17.504], [7.811, 1.977, 23.294], [9.559, 10.076, 21.285], [2.397, 3.988, 17.465], [6.233, 10.195, 19.206], [9.563, 4.825, 21.284], [0.812, 1.973, 23.299], [9.262, 6.111, 17.323], [3.066, 5.461, 15.752], [4.548, 4.381, 16.124], [9.561, 6.078, 22.867], [9.263, 10.211, 14.344], [0.813, 8.662, 21.767], [2.564, 4.824, 21.289], [5.956, 7.697, 14.337], [10.607, 10.236, 12.168], [2.195, 8.169, 14.113], [5.969, 9.598, 14.88], [9.531, 3.326, 17.646], [2.658, 10.121, 14.514], [9.4, 2.676, 15.579], [9.479, 6.298, 15.273], [0.778, 4.29, 13.433], [9.54, 4.33, 14.495], [4.275, 6.36, 19.616], [7.996, 1.507, 16.266], [2.343, 1.784, 14.65], [1.027, 6.478, 14.764], [1.718, 2.313, 12.618], [4.303, 10.139, 15.86], [8.818, 6.911, 11.951], [7.811, 9.955, 15.734], [0.483, 0.662, 18.561]]}, "run_times": ["melt and quench of 2 cells with the learned potential PET-MAD, 64 runs (163 atoms): 2,043 to 5,865 s each on 4 vCPUs (AMD EPYC, Intel Xeon).", "r²SCAN relaxation, 128 runs (163 atoms): 87 to 713 s each on 16 vCPUs (AMD EPYC, Intel Xeon).", "HSE06 single point, 4 runs (163 atoms): 634 to 851 s each on 16 vCPUs (AMD EPYC, Intel Xeon)."]}